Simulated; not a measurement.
{"formula": "CuZnF4", "space_group": "C2/c", "property": "surface energy and band edges", "of": {"face": "(0 1 0)", "termination": "4 F, with Zn at 0.47 Å beneath it as cut"}, "method": {"name": "r²SCAN on a slab, with HSE06 for the band edges that are marked so", "program": "dft", "known_error": "Magnets with a gap are untested, and on ten faces of other crystals ionisation energies were on average 0.8 eV too low in r²SCAN and 0.4 eV off in HSE06, and up to 1.7 and 1.1 too low."}, "notes": ["The slab was started in the crystal's magnetic order, and no other was tried at the face.", "The moments are sizes, for each element's outermost atoms, however deep those lie. Each is within a sphere whose radius is about 0.4 of its atom's shortest bond, so a change in that bond at the face changes the value by that alone.", "The cut breaks 8.1 Zn–F (2.15 Å) bonds per nm², besides 8.1 Cu–F (2.60 Å) contacts, for the two new faces together.", "The slab's atoms weren't shaken in DFT, so any distortion that orders the orbitals at the face may have been missed. In our tests with a U on six faces whose ions have a choice of orbitals, shaking lowered two surface energies, by 12 and 23%.", "The slab is bare and stoichiometric. A learned potential (PET-OMat) chose its cut and starting positions, from which r²SCAN relaxed it, with its middle held. A reconstruction may have been missed.", "The remaining notes are on the crystal's structure and ground state.", "r²SCAN can choose the wrong magnetic order, or give one to a crystal that really has none."], "caution": "Some of these results are doubtful; see the notes after them.", "structure": {"cell": {"a": 10.888, "b": 5.546, "c": 4.901, "beta": 112.82}, "sites": [["Cu", "4c", 0.25, 0.25, 0], ["Zn", "4e", 0, 0.1966, 0.25], ["F", "8f", 0.108, 0.1059, 0.6784], ["F", "8f", 0.1349, 0.3818, 0.1707]], "relaxed_in": "r²SCAN", "starting_structure": "a calculated one from the Alexandria database", "slab": {"atoms": 72, "thickness_A": 16.6, "surface_cell": {"a": 4.9, "b": 10.06, "gamma": 86.1}}}, "values": {"surface_energy_J_per_m2": 0.35, "ionisation_energy_eV": 8.15, "electron_affinity_eV": 6.09, "ionisation_energy_hse06_eV": 10.0, "electron_affinity_hse06_eV": 4.7, "gap_at_face_eV": 2.06, "tensile_surface_stress_averaged_over_directions_N_per_m": 0.4, "outer_atoms_move_out_from_slab_middle_A": {"F": -0.03}, "moment_within_spheres_of_topmost_atoms_μB": {"Cu": 0.76}, "their_moment_within_spheres_in_the_crystal_μB": {"Cu": 0.77}}, "ground_state": {"method": "r²SCAN", "program": "dft", "energy_above_hull_meV_per_atom": 34, "magnetic_order": "antiferromagnetic"}, "notes_on_the_results": {"notes": ["The surface stress isn't converged with thickness: a thinner slab gives 0.6 N/m.", "The remaining notes are on the crystal's structure and ground state.", "Learned potentials relaxed some other structures of this formula and put them higher, and DFT didn't calculate them, so one may still be lower.", "Without a U, the gap in r²SCAN of a compound with moments on an open d shell can be several times too narrow."]}, "run_times": {"this_property": ["The learned potential PET-OMat, first guess at the structure, which DFT may not use (24 atoms): 11 s on 4 vCPUs (Intel Xeon).", "The learned potential PET-OMat, screening and relaxations of candidate slabs, 3 runs (at most 96 atoms): from 65 s (1 face) to 9.4 min (14 faces) on 16 vCPUs (Intel Xeon), summing to 12 min.", "r²SCAN relaxation in a fixed cell, 6 runs (spin-polarised, cell with vacuum): from 49 s (48 atoms, 8 k-points, 7 steps) to 3.4 min (120 atoms, 8 k-points, 5 steps) on 16 vCPUs (AMD EPYC), summing to 11 min.", "r²SCAN single point, 12 runs (spin-polarised): from 6 s (24 atoms, 50 k-points) to 2.5 min (72 atoms, 10 k-points, cell with vacuum) on 16 vCPUs, summing to 11 min.", "r²SCAN single point with band energies, 3 runs (spin-polarised, cell with vacuum): from 2.3 min (72 atoms, 10 k-points, bands at 22 k-points) to 5.9 min (120 atoms, 10 k-points, bands at 22 k-points) on 16 vCPUs (AMD EPYC), summing to 13 min.", "r²SCAN single point with band energies (24 atoms, 30 k-points, bands at 1 k-point, spin-polarised): 25 s on 4 vCPUs (AMD EPYC).", "HSE06 single point with band energies (24 atoms, 30 k-points, bands at 4 k-points, spin-polarised): 47 s on 16 vCPUs (AMD EPYC).", "HSE06 single point, 3 runs (spin-polarised, cell with vacuum): from 2.7 min (48 atoms, 6 k-points) to 5.9 min (72 atoms, 6 k-points) on 16 vCPUs (AMD EPYC), summing to 12 min.", "Together these used 16 vCPU-hours.", "These runs were for 3 cuts of its faces together."]}}